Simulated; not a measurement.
{"formula": "BaSb2S4", "space_group": "Cc", "property": "relaxed structure and formation energy", "method": {"name": "r²SCAN+rVV10", "program": "dft"}, "notes": ["A learned potential took the relaxation's first steps, and DFT finished it. No distortion of lower symmetry was looked for, except any that an order of spins or orbitals brings, so the crystal may be unstable against one.", "The values with spin–orbit coupling rest on a further run, with no atom moved. All the others leave it out.", "The hull is built from a list of measured and predicted phases of these elements, in the same method. Most of those were relaxed by a learned potential and then loosely by DFT, which in a few left the potential's cell as it was.", "A label such as Sb1 counts that element's sites, in the structure's order.", "The formation energy is relative to bcc Ba, rhombohedral Sb and orthorhombic S₈.", "The gap in r²SCAN+rVV10 is typically 20 to 30% too narrow, by our tests."], "caution": "Some of these results are doubtful; see the notes after them.", "structure": {"cell": {"a": 9.007, "b": 12.47, "c": 8.153, "beta": 122.48}, "sites": [["Ba", "4a", 0, 0.1253, 0], ["Sb", "4a", 0.0204, 0.4934, 0.2437], ["Sb", "4a", 0.3391, 0.2467, 0.8575], ["S", "4a", 0.1185, 0.2621, 0.3787], ["S", "4a", 0.2601, 0.0521, 0.7806], ["S", "4a", 0.2643, 0.4701, 0.0748], ["S", "4a", 0.4181, 0.1923, 0.1965]], "relaxed_in": "r²SCAN+rVV10", "before_relaxation": {"source": "a calculated one from the Alexandria database", "space_group": "Cc", "cell": {"a": 9.224, "b": 12.849, "c": 8.311, "beta": 123.29}, "sites": [["Ba", "4a", 0, 0.1288, 0], ["Sb", "4a", 0.0337, 0.5, 0.2438], ["Sb", "4a", 0.3385, 0.2352, 0.8453], ["S", "4a", 0.1163, 0.2667, 0.3717], ["S", "4a", 0.2795, 0.0428, 0.7792], ["S", "4a", 0.2806, 0.465, 0.0721], ["S", "4a", 0.4189, 0.1909, 0.1872]]}}, "values": {"formation_energy_eV_per_atom": -0.927, "energy_above_hull_meV_per_atom": 88, "cohesive_energy_eV_per_atom": 3.8, "band_gap_eV": 1.99, "gap_is_direct": false, "least_direct_gap_eV": 2.05, "density_g_per_cm3": 4.38, "volume_Å3_per_atom": 27.59, "magnetic_order": "none", "formation_energy_with_spin_orbit_eV_per_atom": -0.921, "band_gap_with_spin_orbit_eV": 1.92, "least_direct_gap_with_spin_orbit_eV": 1.98, "dimensions_of_bonding": 3, "is_polar": true, "nearest_neighbours_Å": {"Sb–S": 2.43, "Ba–S": 3.14}, "neighbours": {"Ba": "8 S (7 at 3.14 to 3.33 and 1 at 3.74 Å)", "Sb1": "6 S (3 at 2.44 to 2.60 and 3 at 3.04 to 3.28 Å)", "Sb2": "5 S (3 at 2.43 to 2.55 and 2 at 3.30 to 3.37 Å) [distorted SbS₃ trigonal pyramid; 1 more S at 3.55 Å]", "S1": "3 Sb (1 at 2.43, 1 at 3.04 and 1 at 3.30 Å) and 2 Ba at 3.17 and 3.33 Å", "S2": "3 Sb (1 at 2.51, 1 at 2.58 and 1 at 3.28 Å, the nearest two 95° apart) and 2 Ba at 3.14 and 3.74 Å", "S3": "2 Sb at 2.44 and 3.17 Å and 2 Ba at 3.16 and 3.17 Å", "S4": "2 Sb at 2.55 and 2.60 Å (107° apart) and 2 Ba at 3.14 and 3.31 Å"}, "shortest_distances_of_other_pairs_Å": {"Sb–Sb": 3.76, "Ba–Sb": 3.94}, "lowest_mixture_of_other_formulas": [{"formula": "Ba8Sb6S17", "space_group": "P2/c", "share_of_atoms": 0.554, "formation_energy_eV_per_atom": -1.506, "structure_is_from": "the Materials Project"}, {"formula": "Sb2S3", "space_group": "Pnma", "share_of_atoms": 0.446, "formation_energy_eV_per_atom": -0.319, "structure_is_from": "the Materials Project"}], "energy_above_that_mixture_meV_per_atom": 49}, "measured": ["Measured on BaSb2S4 (P21/c): volume 26.58 Å³/atom (diffraction)."], "notes_on_the_results": {"notes": ["Through its 8 S, Ba shares faces with 3 Sb, edges with 4 Ba and 1 Sb, and corners with 11 Sb. Through its 6 S, Sb1 shares faces with 2 Ba, edges with 4 Sb, and corners with 6 Ba and 2 Sb (Sb–S–Sb 86 to 111°). Through its 5 S, Sb2 shares a face with 1 Ba, edges with 1 Ba and 4 Sb, and corners with 5 Ba and 2 Sb (Sb–S–Sb 86 to 111°).", "The crystal lies 88 meV per atom above another structure of this formula, a measured one (COD 1536099) in space group P2_1/c. That structure has a formation energy of −1.015 eV per atom and 26.5 Å³ per atom, and is listed with 56 atoms in its primitive cell. On its own mesh of k-points, that structure's gap is 1.7 eV in r²SCAN+rVV10.", "No moments survive from a start with parallel spins.", "The band gap is indirect, from the zone-boundary point k = (0.5, 0.5, −0.5) to a point near k = (0.28, 0.39, −0.36). At their nearest, the two edges' k-points lie 0.17 Å⁻¹ apart. The least direct gap lies at a point near k = (0.32, 0.42, −0.41). Here k is in the reciprocal axes of the conventional cell."], "on_the_method": {"known_error": "On compounds with a large volume per atom in our tests, it missed measured formation enthalpies by 0.06 eV per atom and volumes by 1.7% on average. Its competing phases and elements may have used any of our builds. Put on one zero, their energies agreed within 0.13 meV per atom in nine of ten, but about one magnetic run in fifty ended in another state."}}, "run_times": {"relaxation_and_ground_state": ["The learned potential PET-MAD, first guess at the structure, which DFT may not use (14 atoms): 16 s on 4 vCPUs (AMD EPYC).", "r²SCAN+rVV10 single point, 2 runs (14 atoms, 3×3×3 k-mesh): 13 s and 22 s (spin-polarised) on 4 vCPUs (AMD EPYC).", "r²SCAN+rVV10 single point (14 atoms, 96 k-points): 9 s on 16 vCPUs (AMD EPYC).", "r²SCAN+rVV10 relaxation (14 atoms, 3×3×3 k-mesh, 9 steps): 16 s on 16 vCPUs (AMD EPYC).", "r²SCAN+rVV10 single point with band energies, 3 runs (14 atoms, 3×3×3 k-mesh): from 12 s (bands at 45 k-points) to 16 s (bands at 77 k-points) on 16 vCPUs (AMD EPYC), summing to 42 s.", "r²SCAN+rVV10 single point with band energies (14 atoms, 3×3×3 k-mesh, bands at 15 k-points): 18 s on 4 vCPUs (AMD EPYC).", "r²SCAN+rVV10+SOC single point with band energies (14 atoms, 3×3×3 k-mesh, bands at 13 k-points): 31 s on 16 vCPUs (Intel Xeon).", "Together these used 31 vCPU-minutes."]}}